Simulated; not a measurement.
{"formula": "GaNbO4", "space_group": "C2/m", "property": "point defect", "of": {"defect": "interstitial H"}, "method": {"name": "r²SCAN supercell at one k-point, searched from several starting structures in PBEsol, corrected for its size, and set against HSE06's band edges", "program": "VASP 6.6.1, with our DFT code for the band edges and the permittivity, and pydefect 0.10.1 for the correction", "known_error": "Hydrogen's levels were 0.07 eV from measured ones on average in eight semiconductors, though in wide gaps it came out deep where a shallow state is also seen; formation energies were 0.5 eV off for Schottky and Frenkel pairs, nearly all in halides, and a like calculation of neutral oxygen vacancies was 0.8 eV off."}, "notes": ["Charges from +1 to −1 were calculated, in a supercell of 72 atoms whose images lie 9.5 Å apart. There, at one mean-value k-point, away from Γ, VASP relaxed ten defect structures with PBEsol, and then, with r²SCAN, the best at each charge that the defect held. A relaxation stops, often at its first step in the second functional, once it is predicted to gain under 4 meV more in the first or 8 meV in the second, and that gain is counted. One that runs out of steps may have up to 50 meV left. The size correction (after Kumagai and Oba) uses a static permittivity of 11.7 to 18.9 by axis.", "Only its likeliest places were calculated, so a lower one may have been missed. Only the nearest neighbours are listed, so longer bonds may be left out. In such a compound of Nb, HSE06's gap may be too wide as well as too narrow, and the levels' depths err with it. The edges' error also passes into the formation energies of charged states, and of those with a shallow or localised carrier.", "The remaining notes are on the crystal's structure and ground state.", "In a wide-gap oxide of Ti, V, Nb, Ta, Mo or W, the gap in r²SCAN is typically 0 to 15% below the measured edge of absorption, by our tests."], "caution": "Some of these results are doubtful; see the notes after them.", "values": {"host_band_gap_eV": 5.12, "stable_charges": [1, -1], "further_charges_may_be_stable": true, "transition_levels": [{"charges": "+1/-1", "above_valence_band_eV": 4.22, "below_conduction_band_eV": 0.9}], "formation_energy_with_fermi_level_at_valence_band_top_eV": {"+1": -2.46, "0": 1.8, "-1": 5.99}, "formation_energy_with_fermi_level_in_mid_gap_eV": 0.1, "growth_for_these_energies": {"favours_the_defect": "most", "chemical_potentials_from_elements_at_0_K_eV": {"H": -0.71}, "in_equilibrium_with": ["H₂ gas at 1000 K and 1 bar"]}, "capture_of_a_carrier": {"charge_before": -1, "captures": "hole", "zero_phonon_line_eV": 4.19, "relaxation_energy_eV": 2.75, "mean_phonon_energy_meV": null, "huang_rhys_factor": null, "classical_barrier_to_nonradiative_capture_eV": null, "emission_peak_if_radiative_eV": 1.44, "emission_width_at_300_K_eV": 1.01}}, "structure": {"cell": {"a": 12.491, "b": 3.795, "c": 6.622, "beta": 107.9}, "sites": [["Ga", "4i", 0.1976, 0, 0.316], ["Nb", "4i", 0.1035, 0, 0.7323], ["O", "4i", 0.0543, 0, 0.3649], ["O", "4i", 0.1379, 0, 0.0162], ["O", "4i", 0.259, 0, 0.6454], ["O", "4i", 0.3621, 0, 0.2979]], "relaxed_in": "r²SCAN", "starting_structure": "a measured one from the Crystallography Open Database"}, "ground_state": {"method": "r²SCAN", "program": "our DFT code", "energy_above_hull_meV_per_atom": 0, "magnetic_order": "none"}, "notes_on_the_results": {"notes": ["Aligned by the mean electrostatic potential, HSE06's valence-band top lies 0.73 eV below r²SCAN's, and its conduction-band bottom 0.39 eV above r²SCAN's, whose gap is 4.00 eV with the supercell's settings. Unless it is said below, a deep level stays put while those edges move, so its depth changes by that edge's shift.", "The level (+1/−1) takes more than one electron at once, but there the charge 0 lies 0.03 eV higher, so near that a negative U isn't shown.", "At a charge of +1, it has 1 O at 1.02 Å. At a charge of −1, it has 1 Nb at 1.80 Å.", "At a charge of −1 the defect can capture a hole from the valence-band top, which frees 4.19 eV. The atoms then rearrange, by 5.1 amu^½ Å in mass-weighted distance, and give 2.75 eV to phonons, so the emission peaks at 1.44 eV. Of that relaxation, 0.32 eV is the correction for the cell's size, mostly for the ions' polarisation beyond it. The motion and its forces are only those within the cell. An atom moves by 1.5 Å or more, so that distance is too long if a like site lies nearer. By the forces that set off that motion, the phonons' mean energy is 50 meV, and so the Huang–Rhys factor is 55. That makes the band 0.87 eV wide at half its height in the cold, and 1.01 eV at 300 K. The two states' parabolas cross 0.19 eV up, which is the classical barrier to capture without light. Any error in HSE06's gap passes into these energies. This capture is at the level (0/−1), 4.19 eV above the valence-band top and 0.93 eV below the conduction-band bottom. That isn't among the levels above, since the state at a charge of 0 misses being stable by 0.03 eV where it comes nearest. In that state, with one unpaired electron and 77% of the atoms' spin on one Nb, it has 1 O at 1.00 Å. One pair of parabolas doesn't describe so long a move, so the phonons' energy, the Huang–Rhys factor and the barrier can't be trusted. The hole is taken from its band's edge, though by this method it first traps itself in this crystal, by 0.57 eV, which would lower the zero-phonon line by as much. In our tests in GaN, this method's emission peaks were 0.15 to 0.9 eV too low.", "H₂ is taken as no richer than at 1000 K and 1 bar, and all else is at 0 K. Steam and hydrogen's other gaseous compounds are counted only as solids at 0 K, so in a crystal that hydrogen reduces easily the true formation energy is higher. With the Fermi level less than 2.46 eV above the valence-band top its energy is below zero, so it would form until it had pushed the Fermi level back.", "The remaining notes are on the crystal's structure and ground state.", "The crystal's relaxation began in space group C2 with 12 atoms in the primitive cell, and ended within 0.03 Å of the higher symmetry of space group C2/m."]}, "run_times": {"this_property": ["Our DFT code, r²SCAN single point (12 atoms, 72 k-points): 6 s on 4 vCPUs (AMD EPYC).", "Our DFT code, HSE06 single point with band energies (12 atoms, 36 k-points, bands at 6 k-points): 44 s on 16 vCPUs (AMD EPYC).", "Our DFT code, r²SCAN single point with band energies (12 atoms, 135 k-points, bands at 4 k-points): 9 s on 4 vCPUs (AMD EPYC).", "Our DFT code, r²SCAN DFPT Γ-point phonons, permittivity and Born charges with their ground state (12 atoms, 72 k-points, further k-points of its own for the field's response): 23 s on 16 vCPUs (AMD EPYC).", "pydefect, finite-size charge corrections, 11 runs: 2 to 3 s each on 4 vCPUs (AMD EPYC), summing to 28 s.", "Its runs, timed or not, include those on the perfect crystal, and any on an element, but not those behind its hull of competing phases."]}}